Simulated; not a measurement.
{"formula": "FeAsO4", "space_group": "Imma", "property": "magnetic ground state among collinear orders", "method": {"name": "r²SCAN+U (U = 2.5 eV on Fe)", "program": "dft", "known_error": "On oxides and halides with a U in our tests, it told rightly whether a magnet has a net moment or is an antiferromagnet in 158 of 184, missed measured ordered moments by 0.3 μB on average, and gave an order to 10 of 11 that really have none. Its competing phases and elements may have used one too. Put on one zero, their energies agreed within 0.13 meV per atom in nine of ten, but about one magnetic run in fifty ended in another state."}, "notes": ["The moments are spins alone, and a site's is that within a sphere whose radius is about 0.4 of its atom's shortest bond.", "A label such as Fe1 counts that element's sites, in the structure's order.", "A real form can lie above another if it is made at high pressure or temperature. DFT can also misrank two forms, as r²SCAN puts rutile above anatase, and hcp Co above bcc.", "In our tests on oxides, the gap in r²SCAN with a U missed measured ones by 0.5 eV on average, and was about as often too wide as too narrow."], "caution": "Some of these results are doubtful; see the notes after them.", "values": {"magnetic_order": "antiferromagnetic", "kind_of_order_is_decided_in_this_method": true, "net_moment_μB_per_formula_unit": 0.0, "site_moments_μB": {"Fe1": [4.04, -4.04], "Fe2": [4.0, -4.0], "O1": [0.08, -0.08], "O4": [0.09, -0.09]}, "list_of_orders": [{"order": "the ground state's order (spins opposed in all of the Fe2–Fe2 pairs at 3.08 Å and all of the Fe1–Fe2 pairs at 3.67 Å)", "energy_meV_per_magnetic_atom": -42}, {"order": "spins opposed in none of the Fe2–Fe2 pairs at 3.08 Å and all of the Fe1–Fe2 pairs at 3.67 Å", "energy_meV_per_magnetic_atom": -38}, {"order": "spins opposed in none of the Fe2–Fe2 pairs at 3.08 Å and 3/4 of the Fe1–Fe2 pairs at 3.67 Å", "energy_meV_per_magnetic_atom": -37}, {"order": "parallel spins", "energy_meV_per_magnetic_atom": 0}]}, "structure": {"cell": {"a": 10.82, "b": 13.55, "c": 6.554}, "sites": [["Fe", "4a", 0, 0, 0], ["Fe", "8g", 0.25, 0.136, 0.25], ["As", "4e", 0, 0.25, 0.0692], ["As", "8g", 0.25, 0.5731, 0.25], ["O", "8h", 0, 0.1447, 0.9373], ["O", "8i", 0.1275, 0.25, 0.2245], ["O", "16j", 0.1361, 0.0156, 0.2093], ["O", "16j", 0.2185, 0.1395, 0.5449]], "relaxed_in": "r²SCAN+U (U = 2.5 eV on Fe)", "starting_structure": "a measured one from the Crystallography Open Database"}, "ground_state": {"method": "r²SCAN+U", "program": "dft", "energy_above_hull_meV_per_atom": 13}, "notes_on_the_results": {"notes": ["By their coarse meshes of k-points, the list's energies can be several meV off.", "The crystal lies 13 meV per atom above another structure of this formula, one from our own calculations in space group Pbcn.", "Spins are opposed in all of the Fe2–Fe2 pairs at 3.09 Å and in all of the Fe1–Fe2 pairs at 3.66 Å. The spins form alternating (010) layers, 1.8 to 3.1 Å apart.", "This is the lowest state found from 21 collinear starts. The list's distances and energies, per Fe, are from rougher runs with fewer k-points, on the structure relaxed from parallel spins. With the two compared states relaxed and with the full k-points, this state lies 44 meV per Fe below parallel spins. The list leaves out further states, from −32 up."]}}